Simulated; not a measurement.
{"formula": "C4H9Br2NO2Pb2", "space_group": "P-1", "property": "effective masses", "method": {"name": "r²SCAN+rVV10 without spin–orbit coupling or phonons, as the bare bands' conductivity masses, averaged over each edge's carriers at 300 K", "program": "The DFT code and BoltzTraP2 26.3.1", "known_error": "Without spin–orbit coupling, masses in compounds of Tl, Pb, Bi, Po or At can be far off, and in our tests on two lead chalcogenides were about four times the measured ones or more."}, "notes": ["A carrier's mass is the harmonic mean over directions.", "The distance to the next band is the least at one k-point, among the states within 0.1 eV of the edge.", "Spin–orbit coupling on its heavy atoms can change the masses markedly.", "Coordinates of k are in the reciprocal axes of the conventional cell.", "The remaining notes are on the crystal's structure and ground state.", "The gap in r²SCAN+rVV10 is typically 20 to 30% too narrow, by our tests.", "With spin–orbit coupling a gap in r²SCAN+rVV10 is usually too narrow, so it needn't be nearer the real one than the gap without."], "caution": "The crystal's structure or ground state is in some doubt; see the notes after the results.", "values": {"electron_mass_mₑ": 1.4, "electron_masses_by_direction_mₑ": {"at 7° from [01−1]": 0.55, "at 19° from a": 3.2, "at 21° from [1−1−1]": 44}, "electron_density_of_states_mass_mₑ": 2.8, "effective_density_of_conduction_states_at_300_K_per_cm3": 1.2e+20, "conduction_bottom_at": "zone-boundary point k = (0.5, 0.5, 0)", "distance_to_the_next_conduction_band_eV": 0.11, "hole_mass_mₑ": 1.4, "hole_masses_by_direction_mₑ": {"at 24° from [011]": 1.0, "at 17° from a": 1.6, "at 12° from [11−1]": 1.8}, "hole_density_of_states_mass_mₑ": 1.3, "effective_density_of_valence_states_at_300_K_per_cm3": 3.6e+19, "valence_top_at": "zone-boundary point k = (0.5, 0, 0)", "distance_to_the_next_valence_band_eV": 0.11}, "structure": {"cell": {"a": 9.224, "b": 9.307, "c": 12.993, "alpha": 87.01, "beta": 69.67, "gamma": 81.32}, "sites": [["N", "2i", 0.2133, 0.1693, 0.3948], ["N", "2i", 0.2674, 0.7185, 0.0444], ["H", "2i", 0.0074, 0.6108, 0.0222], ["H", "2i", 0.0365, 0.1092, 0.3496], ["H", "2i", 0.0498, 0.6627, 0.7186], ["H", "2i", 0.0579, 0.444, 0.8393], ["H", "2i", 0.1095, 0.4169, 0.2863], ["H", "2i", 0.0954, 0.7423, 0.8991], ["H", "2i", 0.1706, 0.6133, 0.1905], ["H", "2i", 0.1948, 0.1617, 0.2374], ["H", "2i", 0.2161, 0.0659, 0.4242], ["H", "2i", 0.2302, 0.4974, 0.074], ["H", "2i", 0.2534, 0.7923, 0.7878], ["H", "2i", 0.3407, 0.5939, 0.8979], ["H", "2i", 0.3444, 0.3988, 0.2567], ["H", "2i", 0.3632, 0.7167, 0.0668], ["H", "2i", 0.4317, 0.1407, 0.266], ["H", "2i", 0.4287, 0.7523, 0.8919], ["H", "2i", 0.4368, 0.1566, 0.4004], ["H", "2i", 0.5043, 0.3773, 0.303], ["Pb", "2i", 0.0939, 0.3299, 0.5565], ["Pb", "2i", 0.1001, 0.9551, 0.1089], ["Pb", "2i", 0.3153, 0.1249, 0.8059], ["Pb", "2i", 0.3203, 0.6517, 0.4885], ["C", "2i", 0.0091, 0.633, 0.1038], ["C", "2i", 0.0302, 0.3385, 0.3274], ["C", "2i", 0.12, 0.1869, 0.3226], ["C", "2i", 0.1746, 0.6065, 0.1058], ["C", "2i", 0.2015, 0.7939, 0.8778], ["C", "2i", 0.3184, 0.7078, 0.9242], ["C", "2i", 0.3747, 0.1988, 0.3446], ["C", "2i", 0.3821, 0.3604, 0.3262], ["O", "2i", 0.0543, 0.616, 0.5628], ["O", "2i", 0.0589, 0.2224, 0.8649], ["O", "2i", 0.1607, 0.9399, 0.9164], ["O", "2i", 0.2885, 0.4386, 0.4221], ["Br", "2i", 0.2369, 0.992, 0.6213], ["Br", "2i", 0.2615, 0.8121, 0.3085], ["Br", "2i", 0.3398, 0.2155, 0.009], ["Br", "2i", 0.3368, 0.4176, 0.6786]], "relaxed_in": "r²SCAN+rVV10", "starting_structure": "a measured one from the Crystallography Open Database"}, "ground_state": {"method": "r²SCAN+rVV10", "program": "dft", "energy_above_hull_meV_per_atom": 130, "magnetic_order": "none"}, "notes_on_the_results": {"notes": ["The remaining notes are on the crystal's structure and ground state.", "The ground state's band edges weren't searched for again with spin–orbit coupling, so its gap with that may be too wide."]}, "run_times": {"this_property": ["r²SCAN+rVV10 single point with band energies, 5 runs (80 atoms, 12 k-points): from 29 s (bands at 37 k-points) to 2.8 min (bands at 320 k-points) on 16 vCPUs (AMD EPYC), summing to 8.3 min.", "BoltzTraP2, band interpolation and Boltzmann transport (80 atoms, 7 bands, 550 irreducible k-points): 6 s on 4 vCPUs (AMD EPYC).", "Together these used 2.2 vCPU-hours."]}}